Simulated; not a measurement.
{"property": "how strain changes a hop's barrier", "host": "rock-salt MgO", "formula": "MgO", "defect": "an interstitial Ar", "symbol": "Ar_i", "method": "Plane-wave PAW DFT, in a supercell of 160 sites with one k-point away from Γ, Gaussian smearing of 0.01 eV and no symmetry, at 0 K and without vibrations, dispersion or spin–orbit coupling. The starts are the lowest form and the highest saddle of the lowest path for long-range travel that a search with elastic bands had found in r²SCAN, without strain and with an older build. r²SCAN relaxed the atoms to 0.005 eV/Å without strain, and to 0.01 at each strain of the series. The saddle, to twice those forces, came from a minimum-mode search that tested its curvature and order once but not its ends, and was mostly followed by relaxations across that mode and our own Newton steps along it. HSE06 and PBEsol each moved the atoms again, without strain. Each method has its own lattice and elastic constants, and its cutoff's middle is 570 eV in r²SCAN, 510 eV in HSE06 and 510 eV in PBEsol. Each relaxed cell was searched for lower electronic states. A strained one starts from the unstrained structure and magnetic order, so another form may come lower under strain. Dipoles come from the stress less the perfect supercell's, averaged over the defect's own symmetry.", "known_error": "This kind missed its check against measurements. The main methods missed five measured migration volumes, all small, by 93% of their mean size on average. Only one was in a host with a gap, germanium, where r²SCAN has the right sign but over twice the size. No saddle's anisotropy was checked. A migration volume can depend on the supercell's size, mostly in oxides and Ge. In r²SCAN a larger supercell changed 13 of 77 migration volumes by over 10% and 0.5 Å³, with a median of 19% among those. Ten of them were among the 32 in oxides, and two among the five in Ge.", "definitions": "Strain and stress are positive in tension. The conventional cell's a lies along x and its b in the plane of x and y, and tensors are listed as xx, yy, zz, yz, xz and xy. The elastic dipole is minus the formation energy's slope in the strain, with the atoms' chemical potentials fixed. The relaxation volume is that energy's slope in the pressure, where 1 Å³ is 6.24 meV/GPa. It's the crystal's change of volume at a fixed number of sites. An atom's listed neighbours are only its nearest, and may leave out bonds that are over about a tenth longer. The barrier is the saddle's energy over the lowest form's, which needn't lie beside it, and leaves out the defect's formation. The migration dipole is the saddle's less the mean over the lowest form's orientations, and a positive migration volume means that pressure raises the barrier. Under biaxial strain the crystal is a film on the named plane with a free face, and under uniaxial stress a bar along the named direction with free sides, both by linear elasticity. Slopes are for the printed orientation under each equivalent plane or direction. The series takes at each sign the one that lowers the energy most, as if the defect could turn, and does so for the form and the saddle separately, so it gives the easiest copy of this hop, which needn't be enough for long-range travel. The barrier's slopes hold only while a strain splits the lowest form's orientations by less than kT.", "notes": ["Another form lay within 0.15 eV of the lowest, and could fall below it under strain.", "This charge needn't be the stable one at a given Fermi level."], "host_crystal": {"space_group": "Fm-3m", "a_b_c_Å": {"r²SCAN": [4.204, 4.204, 4.204], "HSE06": [4.202, 4.202, 4.202], "PBEsol": [4.215, 4.215, 4.215]}, "volume_per_atom_Å3": {"r²SCAN": 9.29, "HSE06": 9.27, "PBEsol": 9.36}, "bulk_modulus_GPa": {"r²SCAN": 167, "HSE06": 167, "PBEsol": 157}, "elastic_constants_in_r²SCAN_GPa": {"C11": 310, "C12": 95, "C44": 157}, "band_gap_eV": {"r²SCAN": 5.69, "HSE06": 6.55, "PBEsol": 4.62}, "gap_under_pressure_meV_per_GPa": {"r²SCAN": 61.2, "HSE06": 64.5, "PBEsol": 61.0}}, "lowest_form": {"charge": 0, "net_spin_μB": 0, "structure_in_r²SCAN": {"point_group_within_0.1_Å": "3m", "in_words": "One Ar has 1 O at 2.16 Å, 3 Mg at 2.16 Å and 3 O at 2.52 Å, and lies 0.75 Å from a site of O, which in the perfect crystal has 6 neighbours at a mean 2.10 Å. One O lies between the sites, with 3 Mg at 1.84 to 1.85 Å, 1 Mg at 2.06 Å and 1 Ar at 2.16 Å. The host's other largest moves are Mg by 0.39 Å, Mg by 0.38 Å, Mg by 0.38 Å and O by 0.36 Å.", "nearest_atoms_Å": ["O 0.62 -0.63 0.62", "Ar -0.62 0.63 -0.62", "Mg -0.15 -2.11 -0.16", "Mg -0.16 0.15 2.10", "Mg 2.11 0.16 -0.15", "Mg 1.81 -1.82 1.81", "Mg -2.65 0.11 -0.11", "Mg -0.10 2.66 -0.11", "Mg -0.10 0.10 -2.65", "O -0.32 -2.15 2.14", "O -0.17 2.38 -2.37", "O -2.38 2.38 -0.17", "O -2.37 0.17 -2.37"]}, "Bader_charges_and_volumes_in_r²SCAN": "Ar -0.18 e and 14.7 Å³; O -1.63 e and 11.2 Å³; the perfect host's Mg +1.74 e and 4.4 Å³; the perfect host's O -1.74 e and 14.1 Å³", "elastic_dipole_eV": {"r²SCAN": [35.9, 35.9, 35.9, -0.5, 0.5, -0.5], "HSE06": [35.8, 35.8, 35.8, -0.4, 0.4, -0.4], "PBEsol": [33.6, 33.6, 33.6, -0.4, 0.4, -0.4]}, "relaxation_volume_Å3": {"r²SCAN": 34.5, "HSE06": 34.4, "PBEsol": 34.3}}, "saddle": {"charge": 0, "net_spin_μB": 0, "structure_in_r²SCAN": {"point_group_within_0.1_Å": "mmm", "in_words": "One Ar lies between the sites, with 2 Mg at 2.09 Å, 2 O at 2.18 Å and 4 Mg at 2.58 to 2.59 Å. One O has 2 Mg at 1.84 to 1.85 Å, 2 Mg at 2.09 Å and 1 Ar at 2.18 Å, and lies 0.70 Å from a site of O, which in the perfect crystal has 6 neighbours at a mean 2.10 Å. The host's other largest moves are O by 0.69 Å, Mg by 0.60 Å and Mg by 0.60 Å.", "nearest_atoms_Å": ["O 0.77 -0.78 0.00", "Ar -0.77 0.78 0.00", "Mg 0.35 -2.57 0.00", "Mg 2.56 -0.35 0.00", "Mg -2.24 -0.71 0.00", "Mg 0.70 2.26 0.00", "Mg 0.37 -0.37 2.02", "Mg 0.38 -0.38 -2.02", "O -2.30 2.33 0.00", "Mg -1.92 1.93 2.02", "Mg -1.91 1.92 -2.02"]}, "Bader_charges_and_volumes_in_r²SCAN": "Ar -0.19 e and 14.0 Å³; O -1.67 e and 12.6 Å³", "elastic_dipole_eV": {"r²SCAN": [49.2, 49.2, 13.3, 0.0, 0.0, -4.1], "HSE06": [48.9, 48.9, 13.6, 0.0, 0.0, -4.0], "PBEsol": [46.1, 46.1, 12.3, 0.0, 0.0, -3.6]}, "relaxation_volume_Å3": {"r²SCAN": 35.8, "HSE06": 35.6, "PBEsol": 35.5}}, "hop": {"largest_moves_between_its_ends": "Ar by (0.0, 0.0, 2.1) Å", "barrier_eV": {"r²SCAN": 0.49, "HSE06": 0.47, "PBEsol": 0.46}, "migration_dipole_eV": {"r²SCAN": [13.3, 13.3, -22.6, 0.0, 0.0, -4.1], "HSE06": [13.1, 13.1, -22.2, 0.0, 0.0, -4.0], "PBEsol": [12.5, 12.5, -21.3, 0.0, 0.0, -3.6]}, "migration_volume_Å3": {"r²SCAN": 1.3, "HSE06": 1.2, "PBEsol": 1.3}, "slopes_of_the_barrier": {"meV_per_%_of_biaxial_strain": {"(0 0 1)": {"r²SCAN": -404, "HSE06": -403, "PBEsol": -382}, "(0 1 0), (1 0 0)": {"r²SCAN": 174, "HSE06": 175, "PBEsol": 166}}, "meV_per_%_of_strain_under_uniaxial_stress": {"[1 1 0]": {"r²SCAN": -149, "HSE06": -150, "PBEsol": -141}, "[1 -1 0]": {"r²SCAN": -235, "HSE06": -234, "PBEsol": -217}, "[1 0 -1], [0 1 1], [1 0 1], [0 1 -1]": {"r²SCAN": 83, "HSE06": 83, "PBEsol": 78}}}, "classical_rates_with_an_assumed_prefactor_of_1e13_per_s": {"at_400_°C": {"log10_of_hops_per_s": {"r²SCAN": 9.3, "HSE06": 9.5, "PBEsol": 9.5}, "factor_at_1_GPa_of_pressure": {"r²SCAN": 0.87, "HSE06": 0.87, "PBEsol": 0.87}, "range_of_the_methods_in_decades": 0.2}}}, "agreement_of_the_methods": "Each of the defect's volumes and slopes has 3 methods. Of the 8 that aren't close to zero, they agree on every sign, and their range is a median 5% of the largest size.", "series_in_r²SCAN": {"hydrostatic_pressure": {"volume_change_%": [-1.5, 0.0, 1.5], "pressure_GPa": [2.58, 0.0, -2.42], "lowest_form": {"change_in_formation_energy_meV": [545, 0, -531], "mean_distance_from_Ar_to_its_1_nearest_O_Å": [2.141, 2.157, 2.173]}, "saddle": {"change_in_formation_energy_meV": [566, 0, -551], "mean_distance_from_Ar_to_its_2_nearest_Mg_Å": [2.076, 2.088, 2.1]}, "barrier_eV": [0.51, 0.49, 0.47]}, "biaxial_strain_on_(0 0 1)_unless_another_is_named": {"strain_%": [-2.0, -1.0, 0.0, 1.0, 2.0], "stress_GPa": [-7.88, -3.7, 0.0, 3.26, 6.12], "volume_change_per_unit_strain": 1.39, "lowest_form": {"change_in_formation_energy_meV": [874, 473, 0, -524, -1089], "mean_distance_from_Ar_to_its_1_nearest_O_Å": [2.142, 2.145, 2.157, 2.176, 2.204]}, "saddle": {"plane": ["(0 1 0)", "(0 1 0)", null, "(0 0 1)", "(0 0 1)"], "change_in_formation_energy_meV": [437, 264, 0, -878, -1714], "mean_distance_from_Ar_to_its_2_nearest_Mg_Å": [2.079, 2.083, 2.088, 2.111, 2.135]}, "barrier_eV": [0.052, 0.281, 0.49, 0.135, null], "notes": ["Where the barrier is null for no other reason, the saddle's structure has come level with the lowest form or below it, so the hop has changed."]}, "uniaxial_stress_along_[1 1 0]_unless_another_is_named": {"strain_%": [-1.0, 0.0, 1.0], "stress_GPa": [-3.4, 0.0, 3.19], "volume_change_per_unit_strain": 0.66, "lowest_form": {"direction": ["[1 1 0]", null, "[1 -1 0]"], "change_in_formation_energy_meV": [223, 0, -247], "mean_distance_from_Ar_to_its_1_nearest_O_Å": [2.15, 2.157, 2.164]}, "saddle": {"direction": ["[1 0 -1]", null, "[1 -1 0]"], "change_in_formation_energy_meV": [140, 0, -464], "mean_distance_from_Ar_to_its_2_nearest_Mg_Å": [2.085, 2.088, 2.094]}, "barrier_eV": [0.407, 0.49, 0.273]}}, "run_times": ["r²SCAN relaxation and search for lower states of the perfect supercell, in the DFT code (160 atoms): 104 s on 8 vCPUs (AMD EPYC).", "r²SCAN relaxation and search for lower states, in the DFT code (161 atoms): 104 s on 8 vCPUs (Intel Xeon).", "r²SCAN relaxations and searches for lower states under strain of the perfect supercell, in the DFT code, 6 runs (160 atoms): 143 to 324 s each on 8 vCPUs (AMD EPYC).", "r²SCAN relaxations and searches for lower states under strain, in the DFT code (161 atoms): 1,287 s on 8 vCPUs (AMD EPYC 9755).", "r²SCAN saddle search and search for lower states, in the DFT code (161 atoms): 1,014 s on 8 vCPUs (Intel Xeon).", "r²SCAN saddle searches and searches for lower states under strain, in the DFT code (161 atoms): 3,270 s on 8 vCPUs (Intel Xeon).", "HSE06 relaxation and search for lower states of the perfect supercell, in the DFT code (160 atoms): 27 s on one H100.", "HSE06 relaxation and search for lower states, in the DFT code (161 atoms): 25 s on one H100.", "HSE06 saddle search and search for lower states, in the DFT code (161 atoms): 35 s on one H100.", "PBEsol relaxation and search for lower states of the perfect supercell, in the DFT code (160 atoms): 60 s on 8 vCPUs (AMD EPYC).", "PBEsol relaxation and search for lower states, in the DFT code (161 atoms): 106 s on 8 vCPUs (AMD EPYC 9755).", "PBEsol saddle search and search for lower states, in the DFT code (161 atoms): 84 s on 8 vCPUs (AMD EPYC 9755)."]}